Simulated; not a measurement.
{"formula": "Ba2Sr2Au3", "space_group": "I2_13", "property": "electric field gradients and quadrupole couplings", "method": {"name": "r²SCAN", "program": "dft", "known_error": "These runs use's own PAW data, which differ from the ground state's."}, "notes": ["The gradients are for atoms at rest. Vzz is the tensor's principal value of largest size. A coupling is the size of eQVzz/h, for the isotope's tabulated quadrupole moment Q (Stone, IAEA, INDC(NDS)-0833, 2021).", "Spin–orbit coupling is left out, which can move the gradients at and beside Au. In our tests it moved some heavy elements' by next to nothing, and Bi's in Bi₂Se₃ by over half."], "caution": "Some of these results are doubtful; see the notes after them.", "values": {"sites": {"Ba": {"Vzz_1e21_V_per_m2": -4.6, "asymmetry": 0.0, "isotope": "137Ba", "quadrupole_coupling_size_MHz": 26.3, "highest_NQR_line_MHz": 13.1}, "Sr": {"Vzz_1e21_V_per_m2": -0.75, "asymmetry": 0.0, "isotope": "87Sr", "quadrupole_coupling_size_MHz": 5.53, "highest_NQR_line_MHz": 0.922}, "Au": {"Vzz_1e21_V_per_m2": 17.7, "asymmetry": 0.95, "Vzz_axis": "towards a neighbouring Ba", "isotope": "197Au", "quadrupole_coupling_size_MHz": 235, "highest_NQR_line_MHz": 134}}}, "structure": {"cell": {"a": 9.861}, "sites": [["Ba", "8a", 0.3136, 0.3136, 0.3136], ["Sr", "8a", 0.064, 0.064, 0.064], ["Au", "12b", 0.365, 0, 0.25]], "relaxed_in": "r²SCAN", "starting_structure": "a calculated one from the Alexandria database"}, "ground_state": {"method": "r²SCAN", "program": "dft", "energy_above_hull_meV_per_atom": 24, "magnetic_order": "none"}, "notes_on_the_results": {"notes": ["By Löwdin's projections in the DFT code, Au's d orbitals hold 9.71 electrons, and dxy + dx²−y² − (dxz + dyz)/2 − dz² is +0.02, with z along the axis of Vzz. These counts move charge from anions to cations, so they compare only between sites with like neighbours, and to about 0.03 electron. A positive imbalance makes Vzz more positive, but uneven p orbitals, which aren't counted, often outweigh it.", "The gradient at Au is less sure than the known error says. Those of linear gold(I) were 11 to 38% too small, and those of square-planar gold(III) up to 1.9 mm/s off, most of all where the measured one is near zero.", "At Ba and Sr, a coarser mesh of k-points may change the gradient by up to a quarter, or by 0.04 × 10²¹ V/m² where it is small.", "Where the asymmetry is near 1, Vzz's sign and axis say little."]}, "run_times": {"this_property": ["r²SCAN single point with electric field gradients (14 atoms, 8×8×8 k-mesh): 1.9 min on 4 vCPUs (Intel Xeon).", "r²SCAN single point with electric field gradients on a coarser k-mesh as a check (14 atoms, 6×6×6 k-mesh): 61 s on 4 vCPUs (Intel Xeon).", "r²SCAN single point (14 atoms, 6×6×6 k-mesh): 41 s on 4 vCPUs (AMD EPYC).", "Together these used 14 vCPU-minutes."]}}